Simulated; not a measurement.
{"formula": "DyTiO3Cl", "space_group": "C2/m", "property": "dielectric response", "method": {"name": "r²SCAN perturbation theory, at 0 K", "program": "our DFT code", "known_error": "In our tests against measurements, in r²SCAN, electronic permittivities under 5, in transition metals' compounds, were typically 10% off (4 crystals), and static ones under 20 were 4% off (85, mostly measured at room temperature); in oxides with 4f in the core, three electronic ones were within 7% and four static ones under 30 were 1 to 22% off."}, "notes": ["The indices and the reflectance, at normal incidence, hold well below the gap and above the vibrations, and the polarisability is by Clausius and Mossotti's relation. A single permittivity is a mean over directions, and the single index and the reflectance follow from the mean electronic permittivity. The principal indices are listed lowest first, and the birefringence is their spread.", "Tensors have x along a and y in the plane of a and b, and a Born tensor is that of the atom at its site's listed position, with a row for each direction of the field. An element's sites are numbered in the structure's order.", "The listed frequencies are harmonic, at Γ and transverse, with each degenerate set given once. Stability away from Γ wasn't calculated.", "The remaining notes are on the crystal's structure and ground state.", "Dy is calculated as trivalent, with its 4f electrons held in the core, so their moment and levels are left out. Its PAW file is pslibrary's, regenerated with an added f projector that was set by agreement with VASP.", "The gap in r²SCAN is usually too narrow, but the 4f levels that are left out, above all Pr's and Tb's, can really lie inside a wide gap, and make the real one narrower still."], "values": {"static_permittivity": 19.7, "electronic_permittivity": 4.29, "ionic_permittivity": 15.4, "refractive_index": 2.07, "principal_refractive_indices": [1.999, 2.098, 2.116], "birefringence": 0.117, "reflectance_below_the_gap": 0.122, "electronic_polarisability_Å3_per_formula_unit": 11.1, "static_permittivity_tensor": [[17.3, 0, -0.4], [0, 30.6, 0], [-0.4, 0, 11.4]], "electronic_permittivity_tensor": [[4.44, 0, -0.13], [0, 4.4, 0], [-0.13, 0, 4.03]], "born_charges_e": [{"site": "Dy", "mean": 4.01, "tensor": [[3.74, 0, 0.36], [0, 4.2, 0], [0.01, 0, 4.09]]}, {"site": "Ti", "mean": 5.12, "tensor": [[5.92, 0, -0.8], [0, 5.54, 0], [-0.37, 0, 3.9]]}, {"site": "O1", "mean": -2.68, "tensor": [[-2.09, 0, -0.29], [0, -4.45, 0], [-0.3, 0, -1.5]]}, {"site": "O2", "mean": -2.58, "tensor": [[-2.02, 0, 1.16], [0, -3.16, 0], [0.92, 0, -2.55]]}, {"site": "O3", "mean": -2.54, "tensor": [[-4.24, 0, -0.47], [0, -1.04, 0], [-0.32, 0, -2.35]]}, {"site": "Cl", "mean": -1.33, "tensor": [[-1.3, 0, 0.04], [0, -1.09, 0], [0.08, 0, -1.59]]}], "infrared_active_frequencies_cm-1": [119, 128, 133, 171, 185, 203, 253, 310, 319, 353, 412, 558, 569, 575, 727], "permittivity_that_each_adds": [4.12, 0.05, 1.21, 0.51, 1.23, 0.72, 2.32, 0.59, 1.04, 2.17, 0.18, 0.26, 0.06, 0.74, 0.24], "other_optical_frequencies_cm-1": [85, 87, 115, 144, 149, 198, 199, 209, 230, 302, 322, 399, 469, 475, 476, 607, 637, 767], "highest_polar_longitudinal_frequency_cm-1": 815}, "structure": {"cell": {"a": 9.758, "b": 3.886, "c": 9.818, "beta": 106.74}, "sites": [["Dy", "4i", 0.222, 0, 0.2043], ["Ti", "4i", 0.3811, 0, 0.57], ["O", "4i", 0.1684, 0, 0.4351], ["O", "4i", 0.3502, 0, 0.7483], ["O", "4i", 0.4222, 0, 0.3757], ["Cl", "4i", 0.113, 0, 0.9041]], "relaxed_in": "r²SCAN", "starting_structure": "a calculated one from the Materials Project"}, "ground_state": {"method": "r²SCAN", "program": "our DFT code", "energy_above_hull_meV_per_atom": 0, "magnetic_order_without_4f_moments": "none"}, "notes_on_the_results": {"notes": ["Of the 15.4 that the ions add to the mean permittivity, 4.12 comes from the vibration at 119 cm⁻¹ (kinetic energy 69% Ti, 17% Cl and 10% Dy), 2.32 from that at 253 cm⁻¹ (86% O and 10% Ti) and 2.17 from that at 353 cm⁻¹ (95% O). The polar vibrations' mean frequency, weighted by what each adds and taken over inverse squares, is 174 cm⁻¹.", "The lowest optical vibration's kinetic energy is 81% Dy, and the highest one's 94% O.", "The structure's symmetry forbids piezoelectricity."]}, "run_times": {"this_property": ["Our DFT code, r²SCAN DFPT Γ-point phonons, permittivity and Born charges with their ground state (12 atoms, 48 k-points, 192-point k-mesh for the field's response in a reduced basis, 320-point k-mesh for the sum of the electric susceptibility): 5.4 min on 16 vCPUs (AMD EPYC)."]}}